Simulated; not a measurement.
{"formula": "ScZrNiCu", "space_group": "Amm2", "property": "optical response and colour of a metal", "method": {"name": "r²SCAN", "program": "dft", "known_error": "In our tests on 21 metals, its reflectance near 633 nm missed the measured one by 4 percentage points in the median, but by 19 to 28 in copper, TiN and AuAl₂, and in an earlier test by 38 in VN."}, "notes": ["The spectrum is that of independent particles, without local fields or spin–orbit coupling. The free electrons' damping isn't calculated, but taken as 0.1 eV. The transitions between bands are smeared by 0.1 eV, and their lifetimes, which would smooth peaks and dips, are left out.", "A reflectance is a flat surface's at normal incidence, and the colour is that of its mirror reflection in daylight. They and ε are means over polarisations. The film is free-standing and has that mean ε, and the sunlight is AM1.5G. The sphere is far smaller than the wavelength, and a value for a range is a mean over photon energy.", "r²SCAN puts the filled d bands of Cu too high, so any transitions from them begin too low, in a true metal by some tenths of an eV.", "The lowest plasmon is taken as the first energy at which ε₁ rises through zero with an ε₂ under 2, or under 5 if that zero is sharp. The strongest peak of energy loss can lie far higher. Over 8 eV ε₁ often grazes zero, so the plasmon can be many eV wide, and another zero could have counted. Its energy hasn't been tested against measurement."], "values": {"unscreened_plasma_energy_of_free_electrons_eV": 3.29, "least_unscreened_plasma_energy_over_polarisations_eV": 3.0, "polarisation_of_plasmon_and_onset": "along b", "lowest_plasmon_eV": 14.28, "interband_onset_eV": null, "reflectance_percent": {"450 nm": 48, "550 nm": 54, "633 nm": 57, "650 nm": 58}, "permittivity_at_633_nm": {"ε1": -4.4, "ε2": 18}, "interband_ε2": {"0.5 eV": 85, "0.75 eV": 72, "1 eV": 43, "1.25 eV": 31, "1.5 eV": 23, "2 eV": 18, "3 eV": 13, "5 eV": 7.5}, "plasmonic_quality_−ε1/ε2_at_633_nm": 0.24, "colour_CIELAB": {"L*": 78, "a*": 3, "b*": 6, "C*": 6}, "sunlight_absorbed_by_an_opaque_piece_percent": 40, "daylight_through_a_10_nm_film_percent": 29, "width_of_hyperbolic_range_eV": 0.0, "absorption_of_a_small_sphere_in_water_um2_per_um3": {"400 to 700 nm": 18, "700 to 1350 nm": 5.3}, "mean_interband_ε2_from_800_to_2500_nm": 49}, "structure": {"cell": {"a": 4.103, "b": 3.264, "c": 10.103}, "sites": [["Sc", "2a", 0, 0, 0], ["Zr", "2b", 0.5, 0, 0.2798], ["Ni", "2a", 0, 0, 0.7225], ["Cu", "2b", 0.5, 0, 0.5622]], "relaxed_in": "r²SCAN", "starting_structure": "a calculated one from the Alexandria database"}, "ground_state": {"method": "r²SCAN", "program": "dft", "energy_above_hull_meV_per_atom": 39, "magnetic_order": "none"}, "notes_on_the_results": {"notes": ["The free electrons' plasma energy is 3.29 eV (3.0 along a, 3.6 along b and 3.2 along c). The plasmon is given for light polarised along b, where the crystal conducts best. That polarisation's ε₁ first rises through zero at 0.34 eV, but with an ε₂ of 138 that is too damped to count as a plasmon. The lowest zero that is sharp, or has little loss, is the plasmon at 14.28 eV.", "For light polarised along b, the ε₂ of the transitions between bands is already over 1 at 0.3 eV, the lowest energy that is looked at, so no onset is given. A clear window, in which it stays under 1 just above the plasmon, is looked for only where the plasmon lies under 5 eV.", "At 633 nm, by axis, ε is 0.51 + 17i along a, −7.1 + 19i along b and −6.7 + 20i along c. Depending on the polarisation, it reflects 50% along a, 61% along b and 61% along c, a contrast of 11 points.", "The absorption of a small sphere of it in water has no strong, clear peak between 0.5 and 5 eV, but rises to 66 μm² per μm³ by 5 eV. The sphere's plasmon needs ε₁ near −3.5 and a small ε₂.", "From 1.77 eV to 3.06 eV, ε₁ is negative for one polarisation and positive for another, and that is the widest of several such stretches. But to count as hyperbolic it has to be larger in size than ε₂ in both, and no such range is 0.05 eV wide. Within that stretch it comes nearest at 2.48 eV, where ε is 3.9 + 13i along a, −3.9 + 14i along b and −1.1 + 10i along c."]}, "run_times": {"this_property": ["r²SCAN single point with independent-particle optics (4 atoms, 864 k-points, 432-point k-mesh for the optics, 67 bands, k·p interpolation between the k-points): 60 s on 4 vCPUs (AMD EPYC)."]}}